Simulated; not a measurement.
{"material": "amorphous SiO₂/largely crystalline HfO₂ with an oxide layer of 50% Rb and 50% Tb", "family": "dipole layers between amorphous silica and largely crystalline hafnia", "design": {"dopant": "Rb", "codopant": "Tb", "share": 50}, "added_cations_1e14_per_cm2": {"Rb": 3.63, "Tb": 3.63}, "method": "Learned potentials made this structure. NEP89 quenched the two films, and PET-MAD relaxed them, and then, with every mass set to 25 u, melted the middle of the stack at 5000 K, held it at 3200 K for 4.5 ps, cooled it to 1400 K in 9 ps and then to 100 K, and relaxed it. r²SCAN in our DFT code at 500 eV (PAW, Γ point, dipole correction) then relaxed it for up to 12 steps, towards 0.12 eV/Å. Atoms tagged 0 stayed where the potentials put them, and those tagged 2 moved as one body. The undoped stacks' and crystalline oxides' values were calculated beforehand in our DFT code, with the same PAW files. A threshold shift is the vacuum step of a blank, which is the same stack with a layer of HfO₂, less this stack's. The learned potential is poor for open 4f shells, so it melted Y in place of Tb, and only the DFT relaxation tells the two apart. There Tb is trivalent, with its 4f electrons held in the core, so their levels are left out of the gap.", "check_against_measurements": "This method missed its check: for six elements, differences between mean shifts were 0.32 V off, where 0.25 was allowed and predicting no change gives 0.44. That supports a large change's direction, and not its size. The other quantities are unchecked. No measured shift was compared for Rb. No measured shift was compared for Tb.", "limits": "There is no silicon channel, gate metal or fixed charge, and the layer was put at the interface by hand. The potentials have no explicit long-range electrostatics. PET-MAD's energies favour large dipoles more than r²SCAN's do, so it probably exaggerates differences between layers. The slab's free faces can set its gap. The melt's height is fixed by an assumed volume for each oxide, which the added thickness mostly repeats.", "note": "This is one small glass. Its step scatters from glass to glass by 0.6 to 1.2 V, depending on the layer, so only the mean of many is a prediction. A state's shares are as our DFT code divides it among the atoms, and another division would give other shares.", "caution": "Some of these results are doubtful; see the notes after them.", "zero_of_the_shifts": "The blank only adds HfO₂ to HfO₂, which should shift nothing, yet its vacuum step lies 0.26 ± 0.05 V from that of the stack with no layer, for an unknown cause. So the zero of these shifts is unsure by about that much, and those from the blank were mostly more negative than the measured ones.", "threshold_shift_of_all_cells_V": {"mean": -1.155, "standard_error": 0.095, "cells": 125, "mean_from_the_stack_with_no_layer": -0.887}, "r2SCAN": {"vacuum_step_hafnia_less_silica_eV": -0.485, "slab_gap_eV": 4.313, "highest_filled_state_shares": {"Si": 0.0, "O": 0.94, "Hf": 0.04, "Rb": 0.01, "Tb": 0.01}, "lowest_empty_state_shares": {"Si": 0.12, "O": 0.63, "Hf": 0.04, "Rb": 0.1, "Tb": 0.1}, "threshold_shift_V": -1.917, "largest_force_left_eV_per_angstrom": 1.109, "dopants": {"Rb": {"effective_coordination_number": 6.33, "oxygen_bond_angstrom": 2.947, "share_of_its_oxygens_on_Si": 0.62, "share_of_its_oxygens_on_Hf": 0.38}, "Tb": {"effective_coordination_number": 5.18, "oxygen_bond_angstrom": 2.277, "share_of_its_oxygens_on_Si": 0.32, "share_of_its_oxygens_on_Hf": 0.68}}, "Si_O_Si_bridges": 45, "oxygens_on_one_Si": 6, "O_O_bonds": 0}, "structure_from_the_learned_potentials": {"cell_angstrom": [10.5, 10.5, 29.0], "elements": "Si O O O O O Si Si Si O O Si O O O O Si O Si O O Si Si O O O Si O O Si O O Si Si O Si O Si O O Si Si Si O O O O O Si O O O O O O O O O Si O O O Si O Si O Si O O O Si O Hf Hf Hf O O O O O O O O O O O O Hf Hf Hf O O Hf Hf Hf O Hf Hf O Hf Hf O O O O O Hf O O O Hf Hf O Hf O O O Hf O Hf O O O O O O O O Hf O O O O O O Hf Hf Hf O Hf O O O O Rb Tb O O Rb Tb O Rb O O Tb Rb O O Tb O", "tags": "1110001011101001010110000001010001111000110010010101001010110110100101012222112221122111111211222121212111221111211122122111122222122121222111221111111111111111", "positions_angstrom": [[10.267, 5.771, 10.754], [9.228, 5.214, 9.625], [4.541, 0.773, 9.934], [1.648, 9.165, 5.441], [3.771, 7.743, 5.063], [7.476, 1.032, 5.704], [4.102, 4.398, 11.906], [8.667, 5.42, 8.117], [8.932, 7.571, 12.837], [0.816, 2.052, 11.197], [6.799, 1.512, 9.96], [5.131, 8.196, 5.85], [1.134, 10.147, 12.209], [7.151, 5.95, 7.998], [3.136, 3.356, 7.007], [3.437, 5.668, 11.141], [9.757, 3.975, 6.095], [9.253, 6.283, 11.884], [4.71, 3.02, 6.979], [7.91, 2.04, 14.149], [1.898, 3.958, 9.426], [0.182, 9.459, 6.057], [2.316, 7.725, 5.76], [6.136, 0.165, 7.727], [9.752, 8.157, 5.72], [8.655, 4.036, 7.284], [6.038, 0.501, 6.167], [1.013, 6.702, 10.305], [9.465, 2.635, 5.29], [1.539, 3.446, 10.968], [4.958, 1.707, 6.041], [1.26, 6.576, 5.34], [10.224, 6.617, 5.905], [2.553, 6.992, 10.852], [4.844, 4.816, 13.231], [5.308, 2.235, 9.992], [10.415, 8.058, 13.279], [5.891, 5.716, 7.009], [1.317, 1.88, 8.308], [0.708, 3.971, 6.812], [6.005, 0.138, 9.367], [8.08, 0.568, 13.5], [0.189, 0.71, 8.467], [9.818, 6.382, 7.476], [1.984, 9.024, 14.523], [0.458, 9.828, 7.633], [9.933, 0.17, 5.341], [6.324, 9.338, 10.258], [9.016, 1.282, 6.058], [2.794, 3.407, 11.998], [6.062, 6.858, 5.835], [10.303, 0.193, 9.94], [9.345, 1.273, 7.678], [4.539, 5.926, 7.9], [3.428, 7.713, 9.695], [2.402, 7.455, 7.37], [9.27, 0.812, 12.349], [9.585, 5.311, 5.167], [0.101, 0.63, 11.475], [5.147, 3.447, 11.029], [4.741, 8.423, 7.421], [2.361, 7.847, 12.198], [1.359, 8.799, 13.091], [5.104, 2.772, 8.523], [6.642, 9.141, 11.891], [5.697, 9.625, 5.344], [1.774, 3.389, 7.877], [0.443, 4.506, 11.523], [5.662, 4.224, 6.409], [8.325, 9.906, 14.562], [3.788, 7.325, 8.177], [5.72, 8.133, 12.729], [4.417, 4.584, 23.497], [7.917, 9.836, 23.515], [6.166, 1.919, 22.4], [7.917, 0.804, 22.123], [2.639, 7.642, 20.35], [6.289, 7.323, 16.248], [6.168, 8.542, 23.884], [4.418, 3.331, 21.912], [7.92, 8.586, 21.93], [9.664, 7.256, 20.23], [7.094, 9.753, 18.544], [6.164, 5.731, 23.929], [6.163, 0.485, 23.936], [2.6, 2.175, 20.312], [6.281, 2.13, 20.197], [2.689, 6.07, 17.888], [4.335, 8.493, 19.661], [9.819, 6.0, 18.172], [6.45, 4.651, 19.586], [4.417, 0.803, 22.115], [6.49, 5.727, 17.548], [1.01, 3.572, 19.73], [4.416, 9.838, 23.512], [0.916, 0.805, 22.116], [0.916, 4.585, 23.502], [8.102, 3.444, 19.693], [4.419, 8.583, 21.928], [6.106, 0.994, 18.473], [7.915, 4.584, 23.5], [9.756, 6.816, 16.361], [2.666, 0.488, 23.933], [7.97, 7.115, 18.28], [6.07, 7.612, 20.229], [2.732, 4.725, 19.781], [2.668, 7.174, 22.409], [9.663, 3.292, 23.875], [9.723, 2.081, 20.282], [0.933, 2.1, 18.251], [4.553, 3.827, 19.751], [0.776, 8.519, 19.901], [9.67, 8.544, 23.885], [7.919, 8.44, 19.787], [6.367, 4.66, 15.829], [3.57, 7.992, 17.917], [7.917, 6.059, 22.117], [9.666, 1.922, 22.404], [8.171, 1.881, 18.202], [9.668, 7.175, 22.41], [2.668, 5.732, 23.93], [4.422, 10.422, 19.192], [1.476, 10.104, 18.955], [0.95, 4.799, 17.965], [0.964, 7.407, 18.247], [2.668, 3.292, 23.868], [0.912, 3.332, 21.918], [9.668, 0.487, 23.937], [2.667, 1.921, 22.398], [7.916, 3.332, 21.915], [4.379, 2.456, 18.316], [9.666, 5.732, 23.93], [0.918, 6.057, 22.116], [2.761, 5.976, 16.022], [0.917, 8.582, 21.928], [9.917, 0.734, 18.576], [0.916, 9.839, 23.511], [6.167, 7.174, 22.408], [6.165, 3.29, 23.869], [2.799, 1.112, 18.486], [8.269, 4.506, 17.709], [6.726, 0.132, 12.609], [4.418, 6.057, 22.111], [2.667, 8.544, 23.882], [0.642, 5.445, 14.523], [8.341, 8.402, 16.15], [8.197, 8.619, 11.864], [9.977, 9.924, 17.048], [3.822, 3.333, 15.612], [5.928, 6.463, 14.29], [4.589, 5.284, 18.126], [8.001, 3.45, 11.747], [2.763, 0.399, 16.674], [8.06, 7.021, 14.062], [1.589, 9.082, 16.66], [4.717, 10.045, 14.844], [9.724, 4.62, 19.886], [6.081, 1.434, 16.571], [7.575, 2.848, 16.117], [9.547, 9.768, 19.895]]}, "structure_after_r2SCAN": {"cell_angstrom": [10.5, 10.5, 29.0], "elements": "Si O O O O O Si Si Si O O Si O O O O Si O Si O O Si Si O O O Si O O Si O O Si Si O Si O Si O O Si Si Si O O O O O Si O O O O O O O O O Si O O O Si O Si O Si O O O Si O Hf Hf Hf O O O O O O O O O O O O Hf Hf Hf O O Hf Hf Hf O Hf Hf O Hf Hf O O O O O Hf O O O Hf Hf O Hf O O O Hf O Hf O O O O O O O O Hf O O O O O O Hf Hf Hf O Hf O O O O Rb Tb O O Rb Tb O Rb O O Tb Rb O O Tb O", "tags": "1110001011101001010110000001010001111000110010010101001010110110100101012222112221122111111211222121212111221111211122122111122222122121222111221111111111111111", "positions_angstrom": [[10.383, 5.583, 10.726], [9.22, 5.255, 9.627], [4.677, 0.707, 9.969], [1.648, 9.165, 5.441], [3.771, 7.743, 5.063], [7.476, 1.032, 5.704], [4.278, 4.479, 11.877], [8.667, 5.42, 8.117], [9.206, 7.554, 12.812], [1.528, 1.798, 11.119], [6.901, 1.562, 9.872], [5.131, 8.196, 5.85], [1.441, 9.84, 11.812], [7.151, 5.95, 7.998], [3.136, 3.356, 7.007], [3.872, 5.696, 10.858], [9.757, 3.975, 6.095], [9.589, 6.221, 11.949], [4.71, 3.02, 6.979], [8.277, 2.229, 13.984], [2.06, 3.932, 9.406], [0.182, 9.459, 6.057], [2.316, 7.725, 5.76], [6.136, 0.165, 7.727], [9.752, 8.157, 5.72], [8.655, 4.036, 7.284], [6.038, 0.501, 6.167], [1.226, 6.388, 10.313], [9.465, 2.635, 5.29], [1.709, 3.378, 10.936], [4.958, 1.707, 6.041], [1.26, 6.576, 5.34], [10.224, 6.617, 5.905], [2.736, 6.864, 10.808], [5.05, 4.925, 13.167], [5.374, 2.192, 9.969], [10.648, 8.124, 13.323], [5.891, 5.716, 7.009], [1.317, 1.88, 8.308], [0.708, 3.971, 6.812], [6.146, 0.133, 9.371], [8.512, 0.733, 13.421], [0.189, 0.71, 8.467], [9.818, 6.382, 7.476], [2.366, 9.139, 14.303], [0.458, 9.828, 7.633], [9.933, 0.17, 5.341], [6.595, 9.359, 10.23], [9.016, 1.282, 6.058], [2.798, 3.781, 12.1], [6.062, 6.858, 5.835], [10.258, 0.32, 9.947], [9.345, 1.273, 7.678], [4.539, 5.926, 7.9], [3.416, 7.8, 9.669], [2.402, 7.455, 7.37], [9.865, 0.94, 12.485], [9.585, 5.311, 5.167], [0.494, 0.57, 11.4], [5.148, 3.311, 11.091], [4.741, 8.423, 7.421], [2.507, 7.516, 12.255], [1.629, 8.722, 12.98], [5.104, 2.772, 8.523], [6.997, 9.201, 11.866], [5.697, 9.625, 5.344], [1.774, 3.389, 7.877], [0.294, 4.108, 11.309], [5.662, 4.224, 6.409], [8.662, 10.121, 14.532], [3.788, 7.325, 8.177], [6.029, 8.306, 12.758], [5.176, 4.912, 23.25], [8.676, 10.165, 23.268], [6.926, 2.248, 22.153], [8.676, 1.133, 21.876], [3.404, 7.929, 20.068], [6.858, 7.59, 16.259], [6.927, 8.87, 23.637], [5.177, 3.659, 21.665], [8.68, 8.914, 21.682], [10.438, 7.56, 20.009], [7.735, 9.997, 18.37], [6.924, 6.06, 23.682], [6.922, 0.814, 23.689], [3.336, 2.505, 20.071], [7.043, 2.412, 19.993], [3.465, 6.41, 17.656], [5.11, 8.728, 19.355], [10.585, 6.234, 17.865], [7.189, 4.9, 19.39], [5.176, 1.132, 21.868], [7.214, 6.022, 17.475], [1.74, 3.858, 19.48], [5.175, 10.167, 23.265], [1.675, 1.133, 21.868], [1.676, 4.914, 23.255], [8.85, 3.702, 19.452], [5.178, 8.912, 21.681], [6.815, 1.254, 18.325], [8.674, 4.912, 23.253], [10.45, 6.904, 16.042], [3.426, 0.816, 23.686], [8.782, 7.397, 18.04], [6.846, 7.867, 19.99], [3.409, 5.057, 19.522], [3.427, 7.502, 22.162], [10.422, 3.62, 23.628], [10.48, 2.382, 20.03], [1.668, 2.412, 17.996], [5.24, 4.177, 19.582], [1.526, 8.799, 19.648], [10.429, 8.873, 23.638], [8.681, 8.722, 19.557], [6.857, 4.898, 15.827], [4.195, 8.383, 17.617], [8.676, 6.388, 21.87], [10.425, 2.251, 22.157], [8.869, 2.131, 17.98], [10.427, 7.504, 22.163], [3.428, 6.061, 23.683], [5.107, 10.692, 18.982], [2.169, 10.436, 18.721], [1.763, 5.102, 17.618], [1.676, 7.706, 17.948], [3.427, 3.621, 23.62], [1.671, 3.66, 21.671], [10.427, 0.816, 23.69], [3.426, 2.25, 22.151], [8.675, 3.661, 21.668], [5.08, 2.82, 18.141], [10.426, 6.061, 23.683], [1.677, 6.385, 21.869], [3.909, 6.22, 15.79], [1.676, 8.911, 21.681], [10.652, 1.021, 18.33], [1.676, 10.167, 23.264], [6.926, 7.503, 22.161], [6.925, 3.618, 23.622], [3.527, 1.413, 18.283], [8.979, 4.759, 17.505], [7.242, 0.244, 12.449], [5.177, 6.386, 21.864], [3.426, 8.873, 23.635], [1.54, 5.524, 14.41], [8.946, 8.478, 15.908], [8.51, 8.565, 11.762], [10.652, 10.236, 16.813], [4.467, 3.277, 15.4], [6.024, 6.6, 14.454], [5.323, 5.899, 18.248], [7.902, 3.616, 11.736], [3.46, 0.77, 16.436], [8.328, 7.112, 14.051], [2.228, 9.467, 16.433], [5.56, 10.106, 14.98], [10.484, 4.911, 19.596], [6.703, 1.686, 16.434], [8.154, 3.132, 15.95], [10.284, 10.051, 19.635]]}, "notes_on_the_results": {"known_limit": "Where our DFT code holds a lanthanide's 4f shell in the core, it uses pslibrary's PAW files with an added f projector. That projector was set by agreement with VASP, so a repeat in VASP isn't wholly independent. "}, "run_times": ["melt and quench of 2 cells with the learned potential PET-MAD, 64 runs (160 atoms): 2,003 to 4,885 s each on 4 vCPUs (AMD EPYC, Intel Xeon).", "r²SCAN relaxation in our DFT code, 125 runs (160 atoms): 117 to 984 s each on 16 vCPUs (AMD EPYC, Intel Xeon).", "HSE06 single point in our DFT code, 4 runs (160 atoms): 508 to 634 s each on 16 vCPUs (AMD EPYC)."]}